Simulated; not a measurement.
{"formula": "BaPt5Ga3", "space_group": "Cmcm", "property": "electric field gradients and quadrupole couplings", "method": {"name": "r²SCAN", "program": "dft", "known_error": "These runs use's own PAW data, which differ from the ground state's."}, "notes": ["The gradients are for atoms at rest. Vzz is the tensor's principal value of largest size. A coupling is the size of eQVzz/h, for the isotope's tabulated quadrupole moment Q (Stone, IAEA, INDC(NDS)-0833, 2021). A site's number counts its element's sites in the structure's order.", "Spin–orbit coupling is left out, which can move the gradients at and beside Pt. In our tests it moved some heavy elements' by next to nothing, and Bi's in Bi₂Se₃ by over half."], "caution": "Some of these results are doubtful; see the notes after them.", "structure": {"cell": {"a": 4.09, "b": 13.02, "c": 12.794}, "sites": [["Ba", "4c", 0, 0.1687, 0.25], ["Pt", "4a", 0, 0, 0], ["Pt", "8f", 0, 0.1979, 0.57], ["Pt", "8f", 0, 0.4509, 0.1432], ["Ga", "4c", 0, 0.8979, 0.25], ["Ga", "8f", 0, 0.3808, 0.5395]], "relaxed_in": "r²SCAN", "starting_structure": "a calculated one from the Alexandria database"}, "values": {"sites": {"Ba": {"Vzz_1e21_V_per_m2": 2.75, "asymmetry": 0.04, "isotope": "137Ba", "quadrupole_coupling_size_MHz": 15.7, "highest_NQR_line_MHz": 7.85}, "Pt1": {"Vzz_1e21_V_per_m2": 15.8, "asymmetry": 0.75, "Vzz_axis": "at 57° to its shortest bond (to Ga)"}, "Pt2": {"Vzz_1e21_V_per_m2": -17.0, "asymmetry": 0.12, "Vzz_axis": "along b (towards a neighbouring Ga)"}, "Pt3": {"Vzz_1e21_V_per_m2": 17.3, "asymmetry": 0.74, "Vzz_axis": "at 74° to its shortest bond (to Ga)"}, "Ga1": {"Vzz_1e21_V_per_m2": 9.45, "asymmetry": 0.29, "isotope": "69Ga", "quadrupole_coupling_size_MHz": 39.1, "highest_NQR_line_MHz": 19.8}, "Ga2": {"Vzz_1e21_V_per_m2": -7.68, "asymmetry": 0.4, "isotope": "69Ga", "quadrupole_coupling_size_MHz": 31.7, "highest_NQR_line_MHz": 16.3}}}, "ground_state": {"method": "r²SCAN", "program": "dft", "energy_above_hull_meV_per_atom": 30, "magnetic_order": "none"}, "notes_on_the_results": {"notes": ["By Löwdin's projections in the DFT code, Pt1's d orbitals hold 9.03 electrons, and dxy + dx²−y² − (dxz + dyz)/2 − dz² is −0.07, with z along the axis of Vzz; Pt2's d orbitals hold 9.05 electrons, and dxy + dx²−y² − (dxz + dyz)/2 − dz² is +0.11, with z along the axis of Vzz; Pt3's d orbitals hold 9.02 electrons, and dxy + dx²−y² − (dxz + dyz)/2 − dz² is −0.02, with z along the axis of Vzz. These counts move charge from anions to cations, so they compare only between sites with like neighbours, and to about 0.03 electron. A positive imbalance makes Vzz more positive, but uneven p orbitals, which aren't counted, often outweigh it.", "The gradient at Pt1, Pt2 and Pt3 is what is left of large parts that cancel.", "At Ba, Ga1 and Ga2, a coarser mesh of k-points may change the gradient by up to a quarter, or by 0.04 × 10²¹ V/m² where it is small.", "We haven't compared a gradient at Pt1, Pt2 and Pt3 with measurement, so the known error doesn't cover it."]}, "run_times": {"this_property": ["r²SCAN single point with electric field gradients (18 atoms, 576 k-points): 2.3 min on 4 vCPUs (Intel Xeon).", "r²SCAN single point with electric field gradients on a coarser k-mesh as a check (18 atoms, 288 k-points): 47 s on 4 vCPUs (Intel Xeon).", "r²SCAN single point (18 atoms, 288 k-points): 27 s on 16 vCPUs (AMD EPYC).", "Together these used 20 vCPU-minutes."]}}